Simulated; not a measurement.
{"formula": "KSc(C2O4)2·2H2O", "space_group": "P6_222", "property": "Bader charges", "method": {"name": "r²SCAN+rVV10, with Bader's analysis of the density", "program": "our DFT code", "known_error": "In our tests on over 100 crystals, our DFT code's and VASP's mean charges of an element differed by 0.01 e in the median, and by about 0.3 e at most, in perchlorates, where our DFT code's match a calculation with all the electrons."}, "notes": ["A Bader charge is not an oxidation state: in a salt it's usually smaller, and in an alloy it also counts how the atoms share the space.", "Our own script averages the atoms' charges, and gives any maximum of the density on a bond between two like atoms of a non-metal or metalloid to those atoms.", "The remaining notes are on the crystal's structure and ground state.", "The gap in r²SCAN+rVV10 is typically 20 to 30% too narrow, by our tests."], "values": {"mean_charges_e": {"K": 0.9, "Sc": 2.18, "H": 0.62, "C": 1.75, "O": -1.25}, "mean_basin_volumes_Å3": {"K": 20.3, "Sc": 8.4, "H": 2.1, "C": 5.1, "O": 16.5}}, "structure": {"cell": {"a": 8.764, "c": 11.54}, "sites": [["K", "3a", 0, 0, 0], ["Sc", "3c", 0.5, 0, 0], ["H", "12k", 0.0989, 0.3449, 0.1841], ["C", "6j", 0.2084, 0.4168, 0.5], ["C", "6j", 0.3091, 0.6182, 0.5], ["O", "6h", 0.229, 0, 0.5], ["O", "12k", 0.079, 0.3422, 0.5666], ["O", "12k", 0.2417, 0.552, 0.7746]], "relaxed_in": "r²SCAN+rVV10", "starting_structure": "a calculated one from the Materials Project"}, "ground_state": {"method": "r²SCAN+rVV10", "program": "our DFT code", "energy_above_hull_meV_per_atom": 62, "magnetic_order": "none"}, "notes_on_the_results": {"notes": ["The basins leave out 13% of the cell, where the density is under 0.001 electrons per bohr³."]}, "run_times": {"this_property": ["Our DFT code, r²SCAN+rVV10 single point with Bader charges (60 atoms, 100 k-points): 45 s on 16 vCPUs (AMD EPYC)."]}}